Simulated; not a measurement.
{"formula": "Cs4PbO4", "space_group": "P2_1/c", "property": "effective masses", "method": {"name": "r²SCAN+rVV10 without spin–orbit coupling or phonons, as the bare bands' conductivity masses, averaged over each edge's carriers at 300 K", "program": "The DFT code and BoltzTraP2 26.3.1", "known_error": "We have no test on bands as narrow as its holes', whose masses depend strongly on the functional, and whose real carriers often hop as small polarons, while in our tests the electrons' masses of 12 semiconductors were 8% off HSE06's."}, "notes": ["A carrier's mass is the harmonic mean over directions.", "The distance to the next band is the least at one k-point, among the states within 0.1 eV of the edge.", "The remaining notes are on the crystal's structure and ground state.", "The gap in r²SCAN+rVV10 is typically 20 to 30% too narrow, by our tests."], "structure": {"cell": {"a": 7.188, "b": 19.762, "c": 7.1, "beta": 112.11}, "sites": [["Cs", "4e", 0.1475, 0.0831, 0.2171], ["Cs", "4e", 0.2033, 0.2167, 0.6779], ["Cs", "4e", 0.2865, 0.0156, 0.7478], ["Cs", "4e", 0.3193, 0.6883, 0.3287], ["Pb", "4e", 0.2432, 0.623, 0.8051], ["O", "4e", 0.0654, 0.6945, 0.5968], ["O", "4e", 0.076, 0.5942, -0.0221], ["O", "4e", 0.2827, 0.5481, 0.6177], ["O", "4e", 0.4894, 0.1666, 0.4999]], "relaxed_in": "r²SCAN+rVV10", "starting_structure": "a measured one from the Crystallography Open Database"}, "values": {"electron_mass_mₑ": 0.55, "electron_masses_by_direction_mₑ": {"at 8° from the normal to the ab plane": 0.52, "along b": 0.56, "at 8° from a": 0.57}, "electron_density_of_states_mass_mₑ": 0.53, "effective_density_of_conduction_states_at_300_K_per_cm3": 9.7e+18, "conduction_bottom_at": "Γ", "distance_to_the_next_conduction_band_eV": 0.15, "hole_mass_mₑ": 4.9, "hole_masses_by_direction_mₑ": {"at 6° from [10−1]": 2.2, "at 7° from [101]": 12, "along b": 15}, "hole_density_of_states_mass_mₑ": 5.1, "effective_density_of_valence_states_at_300_K_per_cm3": 2.9e+20, "valence_top_at": "Γ", "distance_to_the_next_valence_band_eV": 0.0}, "ground_state": {"method": "r²SCAN+rVV10", "program": "dft", "energy_above_hull_meV_per_atom": 0, "magnetic_order": "none"}, "run_times": {"this_property": ["r²SCAN+rVV10 single point with band energies, 6 runs (36 atoms, 12 k-points): from 18 s (bands at 30 k-points) to 3.7 min (bands at 320 k-points) on 16 vCPUs, summing to 7.5 min.", "BoltzTraP2, band interpolation and Boltzmann transport (36 atoms, 26 bands, 392 irreducible k-points): 21 s on 4 vCPUs (AMD EPYC).", "Together these used 2.0 vCPU-hours."]}}